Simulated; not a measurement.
{"formula": "NaSrB12", "space_group": "Fm-3m", "property": "optical response and colour of a metal", "method": {"name": "r²SCAN", "program": "dft", "known_error": "In our tests on 21 metals, its reflectance near 633 nm missed the measured one by 4 percentage points in the median, but by 19 to 28 in copper, TiN and AuAl₂, and in an earlier test by 38 in VN."}, "notes": ["The spectrum is that of independent particles, without local fields or spin–orbit coupling. The free electrons' damping isn't calculated, but taken as 0.1 eV. The transitions between bands are smeared by 0.1 eV, and their lifetimes, which would smooth peaks and dips, are left out.", "A reflectance is a flat surface's at normal incidence, and the colour is that of its mirror reflection in daylight. They and ε are means over polarisations. The film is free-standing and has that mean ε, and the sunlight is AM1.5G. The sphere is far smaller than the wavelength, and a value for a range is a mean over photon energy. The dip is the lowest clear local minimum from 390 to 750 nm, and its place is only rough.", "The lowest plasmon is taken as the first energy at which ε₁ rises through zero with an ε₂ under 2, or under 5 if that zero is sharp. The strongest peak of energy loss can lie far higher."], "structure": {"cell": {"a": 8.336}, "sites": [["Na", "4a", 0, 0, 0], ["Sr", "4b", 0.5, 0.5, 0.5], ["B", "48g", 0.1001, 0.25, 0.25]], "relaxed_in": "r²SCAN", "starting_structure": "a calculated one from the Alexandria database"}, "values": {"unscreened_plasma_energy_of_free_electrons_eV": 3.87, "lowest_plasmon_eV": 1.67, "interband_onset_eV": null, "width_of_clear_window_above_plasmon_eV": 1.22, "reflectance_percent": {"450 nm": 21, "550 nm": 11, "633 nm": 4, "650 nm": 3}, "permittivity_at_633_nm": {"ε1": 2.2, "ε2": 0.46}, "dip_in_reflectance": {"wavelength_nm": 680, "reflectance_percent": 2}, "interband_ε2": {"0.5 eV": 17, "0.75 eV": 7.6, "1 eV": 2.7, "1.25 eV": 1.4, "1.5 eV": 0.72, "2 eV": 0.23, "3 eV": 3.5, "5 eV": 6.1}, "colour_CIELAB": {"L*": 38, "a*": -3, "b*": -24, "C*": 25}, "sunlight_absorbed_by_an_opaque_piece_percent": 59, "daylight_through_a_10_nm_film_percent": 94, "absorption_of_a_small_sphere_in_water_um2_per_um3": {"400 to 700 nm": 2.4, "700 to 1350 nm": 30}, "mean_interband_ε2_from_800_to_2500_nm": 5.2}, "ground_state": {"method": "r²SCAN", "program": "dft", "energy_above_hull_meV_per_atom": 6, "magnetic_order": "none"}, "notes_on_the_results": {"notes": ["With the transitions between bands, the lowest plasmon lies at 1.67 eV, where the mean ε₁ rises through zero and ε₂, with the free electrons' part, is 0.83.", "Up to 8 eV, the mean ε₂ of the transitions between bands has local peaks of 18 at 0.6 eV, 6.1 at 4.2 eV, 6.3 at 5.6 eV and 6.4 at 7.3 eV. It is already over 1 at 0.3 eV, the lowest energy that is looked at, so no onset is given. But it falls under 1 higher up. Counting only energies below 5 eV, it stays there longest from 1.37 eV, and that stretch ends at 2.89 eV. It stays under 1 from the plasmon up to 2.89 eV, which is a clear window of 1.22 eV.", "Between 0.5 and 5 eV, a small sphere of it in water absorbs with its most prominent peak at 1.38 eV, where its cross-section for each volume is 95 μm² per μm³ and ε is −3.3 + 1.5i. The sphere's plasmon needs ε₁ near −3.5 and a small ε₂.", "The remaining notes are on the crystal's structure and ground state.", "The ground state's Fermi level lies about 0.9 eV below a gap of about 0.5 eV, with 1 hole between them for every 14 atoms."]}, "run_times": {"this_property": ["r²SCAN single point with independent-particle optics (14 atoms, 432 k-points, 82 bands, k·p interpolation between the k-points): 12 s on 4 vCPUs (AMD EPYC)."]}}